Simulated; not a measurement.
{"formula": "C22H13F", "space_group": "P2_1", "property": "Bader charges", "method": {"name": "r²SCAN+rVV10, with Bader's analysis of the density", "program": "our DFT code", "known_error": "In our tests on over 100 crystals, our DFT code's and VASP's mean charges of an element differed by 0.01 e in the median, and by about 0.3 e at most, in perchlorates, where our DFT code's match a calculation with all the electrons."}, "notes": ["Sites are numbered by element in the order of the structure's list, and are given only where an element's atoms differ by 0.05 e or more.", "A Bader charge is not an oxidation state: in a salt it's usually smaller, and in an alloy it also counts how the atoms share the space.", "Our own script averages the atoms' charges, and gives any maximum of the density on a bond between two like atoms of a non-metal or metalloid to those atoms.", "The remaining notes are on the crystal's structure and ground state.", "In a crystal of molecules, the gap in r²SCAN+rVV10 was typically 35 to 45% narrower than by G₀W₀ in our tests."], "structure": {"cell": {"a": 9.095, "b": 5.188, "c": 14.577, "beta": 104.55}, "sites": [["C", "2a", 0.0379, 0, 0.368], ["C", "2a", 0.0543, 0.6277, 0.2636], ["C", "2a", 0.065, 0.2617, 0.1575], ["C", "2a", 0.0831, 0.8145, 0.8975], ["C", "2a", 0.1006, 0.1594, 0.7836], ["C", "2a", 0.1091, 0.1779, 0.4379], ["C", "2a", 0.1261, 0.8009, 0.3407], ["C", "2a", 0.1248, 0.5101, 0.6726], ["C", "2a", 0.1307, 0.4226, 0.2296], ["C", "2a", 0.1463, 0.6738, 0.9809], ["C", "2a", 0.1636, 0.0263, 0.8716], ["C", "2a", 0.1939, 0.3275, 0.7423], ["C", "2a", 0.2179, 0.6887, 0.6413], ["C", "2a", 0.2621, 0.1647, 0.4812], ["C", "2a", 0.2799, 0.7509, 0.0422], ["C", "2a", 0.2824, 0.7917, 0.387], ["C", "2a", 0.2957, 0.1085, 0.9392], ["C", "2a", 0.349, 0.9699, 0.455], ["C", "2a", 0.3518, 0.9766, 0.0225], ["C", "2a", 0.3536, 0.305, 0.7653], ["C", "2a", 0.374, 0.6779, 0.672], ["C", "2a", 0.4426, 0.4774, 0.7315], ["H", "2a", 0.0434, 0.3304, 0.459], ["H", "2a", 0.0847, 0.5079, 0.9969], ["H", "2a", 0.1304, 0.104, 0.139], ["H", "2a", 0.1681, 0.8361, 0.5906], ["H", "2a", 0.3124, 0.3038, 0.5355], ["H", "2a", 0.3263, 0.642, 0.1065], ["H", "2a", 0.3534, 0.6448, 0.3687], ["H", "2a", 0.3501, 0.2864, 0.9279], ["H", "2a", 0.4068, 0.1446, 0.8083], ["H", "2a", 0.4505, 0.0516, 0.0736], ["H", "2a", 0.4428, 0.8183, 0.6469], ["H", "2a", 0.4698, 0.9575, 0.4878], ["H", "2a", 0.4349, 0.9564, 0.25], ["F", "2a", 0.2783, 0.3729, 0.2718]], "relaxed_in": "r²SCAN+rVV10", "starting_structure": "a measured one from the Crystallography Open Database"}, "values": {"mean_charges_e": {"C": 0.0, "H": 0.06, "F": -0.7}, "charges_of_unlike_sites_e": {"C1": -0.01, "C2": 0.01, "C3": 0.03, "C4": -0.01, "C5": 0.0, "C6": -0.04, "C7": -0.01, "C8": -0.01, "C9": 0.45, "C10": -0.04, "C11": -0.01, "C12": -0.01, "C13": -0.04, "C14": -0.04, "C15": -0.05, "C16": -0.04, "C17": -0.04, "C18": -0.04, "C19": -0.04, "C20": -0.05, "C21": -0.04, "C22": -0.04}, "mean_basin_volumes_Å3": {"C": 10.6, "H": 6.3, "F": 14.8}}, "ground_state": {"method": "r²SCAN+rVV10", "program": "our DFT code", "energy_above_hull_meV_per_atom": 170, "magnetic_order": "none"}, "notes_on_the_results": {"notes": ["The remaining notes are on the crystal's structure and ground state.", "Its volume ends 6% smaller than in the measured structure from which it began. The calculation leaves out thermal and zero-point expansion."]}, "run_times": {"this_property": ["Our DFT code, r²SCAN+rVV10 single point with Bader charges (72 atoms, 60 k-points): 34 s on 16 vCPUs (AMD EPYC)."]}}